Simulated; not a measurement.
{"material": "amorphous Si₀.₅Sm₀.₅O₁.₂₇N₀.₃₂ on GaN", "family": "amorphous insulators on GaN and silicon carbide", "design": {"channel": "GaN", "host": "Sm", "guest": "Si", "share": 0.5, "nitrogen": 0.2}, "what": "one cell of amorphous Si₀.₅Sm₀.₅O₁.₂₇N₀.₃₂", "formula": "Sm21N13O54Si21", "method": "Quenched from the melt with the learned potential PET-MAD, which also gave the vibrations, and relaxed with its cell in r²SCAN (our DFT code). The gap with vibrations is from one snapshot, so its difference from the gap at rest is noisy. A gap is at Γ. It passes over one filled level for every 20 anions, and up to as many empty ones that are spread over fewer than ten atoms. The optical permittivity is from r²SCAN in VASP.", "check_against_measurements": {"summary": "Barriers for holes were compared with 18 photoemission values from three groups, mostly of simple oxides on GaN. A change of insulator within one group's values was 0.63 eV off, against 1.03 eV for predicting no change, but among the metal oxides alone it was hardly better than predicting no change. Barriers for electrons failed the same check (1.6 eV off, no better than no change), and oxynitrides, the interface's own dipole and the other properties are unchecked.", "properties": {"barrier for holes": {"bar": "missed, with an error in a change of 0.63 eV, where 0.5 was allowed and predicting no change gives 1.03", "least_change_taken_as_resolved": "0.65 eV"}}, "failed": {"barrier for electrons": "an error in a change of 1.63 eV, against a bar of 0.50 and 1.60 for predicting no change"}}, "known_limit": "Against 12 measured cases on GaN and SiC, ten of this method's conduction edges were within about 0.8 eV, as often high as low. MgO's was about 3 eV too low, and that of an oxide of Al and Ti 1.5 eV too high. So a change in the barrier for electrons between insulators was no better than predicting none. Where our DFT code holds a lanthanide's 4f shell in the core, it uses pslibrary's PAW files with an added f projector. That projector was set by agreement with VASP, so a repeat in VASP isn't wholly independent.", "caveats": ["The learned potential treated Sm as Y. DFT has Sm with its 4f shell in the core, so the edges leave out any 4f levels.", "By our own rule, a cell is partly crystallised if its cations' strongest Bragg peak is over half a perfect crystal's. Glassy ones have 0.15 to 0.4 of it, and some lie between.", "The hybrid's gaps of these glasses can miss those of real films by about 2 eV either way. Silica's is 9.9 eV against a measured 8.9 (Afanas'ev and Stesmans, 2000), and MgO's barriers on GaN are 2.3 eV for holes and 0.1 for electrons, against a measured 1.2 and 2.8 (Supardan and colleagues, 2019)."], "quench_ps": 14.1, "partly_crystallised": false, "density_g_cm3": 5.168, "optical_permittivity_zz": 3.432, "gap_ev": {"r2scan": 3.794, "hse06": 4.679, "dielectric_dependent_pbe0": 5.752, "dielectric_dependent_pbe0_with_vibrations": 5.621}, "cations": {"Si": {"anions_around": 4.0, "median_bond_angstrom": 1.657}, "Sm": {"anions_around": 6.714, "median_bond_angstrom": 2.436}}, "largest_force_left_ev_angstrom": 0.029, "structure_from_learned_potential": {"lattice_angstrom": [[11.43, 0.0, 0.0], [0.0, 11.43, 0.0], [0.0, 0.0, 11.43]], "sites_fractional": [["Sm", 0.6299, 0.3761, 0.6268], ["O", 0.8805, 0.6422, 0.2863], ["N", 0.9051, 0.6734, 0.8621], ["Sm", 0.3332, 0.8974, 0.907], ["Si", 0.4806, 0.9119, 0.6522], ["Sm", 0.1702, 0.3678, 0.7534], ["O", 0.4568, 0.3685, 0.2314], ["Si", 0.35, 0.7416, 0.1371], ["Si", 0.5562, 0.7933, 0.3057], ["O", 0.3434, 0.6129, 0.5791], ["Si", 0.5563, 0.2913, 0.2958], ["N", 0.4001, 0.5829, 0.8155], ["Sm", 0.1119, 0.5908, 0.2346], ["Si", 0.6927, 0.064, 0.6634], ["Si", 0.8013, 0.7445, 0.2213], ["Si", 0.6048, 0.3736, 0.955], ["Sm", 0.9649, 0.7789, 0.4274], ["Sm", 0.6507, 0.8086, 0.0199], ["Si", 0.4981, 0.6138, 0.9254], ["O", 0.9295, 0.9878, 0.9061], ["O", 0.7325, 0.8649, 0.8478], ["O", 0.1462, 0.8455, 0.5732], ["O", 0.0979, 0.019, 0.1818], ["Sm", 0.8074, 0.4653, 0.2924], ["O", 0.0859, 0.5458, 0.771], ["O", 0.2483, 0.9504, 0.3557], ["Si", 0.4083, 0.2902, 0.5064], ["O", 0.1865, 0.416, 0.9473], ["O", 0.3266, 0.0744, 0.2044], ["N", 0.727, 0.9956, 0.0332], ["N", 0.8438, 0.7665, 0.0795], ["O", 0.5335, 0.1644, 0.2331], ["O", 0.6889, 0.3206, 0.2635], ["O", 0.9827, 0.9747, 0.4505], ["Sm", 0.1615, 0.0461, 0.5138], ["O", 0.0137, 0.2986, 0.6716], ["O", 0.0089, 0.0407, 0.662], ["N", 0.7404, 0.3322, 0.0078], ["O", 0.3268, 0.1039, 0.9544], ["Si", 0.8647, 0.4049, 0.9989], ["O", 0.1891, 0.9998, 0.8097], ["O", 0.2874, 0.2077, 0.7592], ["N", 0.5764, 0.5778, 0.6197], ["Sm", 0.2689, 0.7697, 0.4408], ["Sm", 0.0282, 0.3636, 0.4932], ["O", 0.5703, 0.9322, 0.3044], ["N", 0.4444, 0.7413, 0.0116], ["Sm", 0.4794, 0.1899, 0.7924], ["O", 0.1139, 0.7568, 0.3203], ["Si", 0.6215, 0.623, 0.4842], ["O", 0.3323, 0.1754, 0.4824], ["O", 0.8746, 0.1338, 0.1868], ["Si", 0.9161, 0.6598, 0.0106], ["O", 0.5691, 0.7479, 0.4447], ["O", 0.9864, 0.4, 0.3014], ["Sm", 0.9153, 0.9585, 0.122], ["N", 0.4184, 0.7459, 0.2706], ["O", 0.8893, 0.8495, 0.6228], ["O", 0.6041, 0.1711, 0.639], ["O", 0.3733, 0.4138, 0.4449], ["N", 0.653, 0.7213, 0.2148], ["O", 0.8501, 0.5449, 0.6889], ["Si", 0.1149, 0.3101, 0.0066], ["O", 0.1839, 0.272, 0.125], ["O", 0.9119, 0.4244, 0.8646], ["O", 0.225, 0.5764, 0.3961], ["O", 0.0517, 0.6379, 0.05], ["O", 0.9806, 0.3367, 0.0568], ["Si", 0.4473, 0.6301, 0.6837], ["Sm", 0.7028, 0.1676, 0.1179], ["Si", 0.8589, 0.5516, 0.5469], ["Sm", 0.0341, 0.2118, 0.2413], ["N", 0.2822, 0.6104, 0.1312], ["O", 0.9858, 0.582, 0.5014], ["Si", 0.2832, 0.5067, 0.5008], ["Sm", 0.4911, 0.5545, 0.2], ["O", 0.4449, 0.9896, 0.768], ["Si", 0.9123, 0.9825, 0.5715], ["O", 0.6222, 0.9387, 0.6367], ["Si", 0.9487, 0.5486, 0.7984], ["O", 0.6197, 0.5286, 0.378], ["O", 0.084, 0.1984, 0.4231], ["O", 0.605, 0.3627, 0.8104], ["Si", 0.227, 0.9734, 0.2133], ["Sm", 0.7389, 0.7225, 0.734], ["O", 0.4431, 0.325, 0.6385], ["Si", 0.7833, 0.9886, 0.8962], ["O", 0.4033, 0.9349, 0.5355], ["N", 0.1035, 0.2077, 0.9003], ["O", 0.4637, 0.7755, 0.6917], ["O", 0.1986, 0.7793, 0.8624], ["O", 0.5253, 0.2516, 0.9841], ["O", 0.2717, 0.8688, 0.1197], ["O", 0.7979, 0.0658, 0.5652], ["Sm", 0.4377, 0.0426, 0.3685], ["O", 0.1933, 0.4261, 0.5726], ["O", 0.8538, 0.5322, 0.0634], ["O", 0.815, 0.425, 0.4987], ["Sm", 0.0644, 0.858, 0.7551], ["Sm", 0.3759, 0.2271, 0.1086], ["Si", 0.2213, 0.128, 0.8586], ["N", 0.5374, 0.496, 0.0119], ["O", 0.7653, 0.6558, 0.5137], ["O", 0.537, 0.2702, 0.4366], ["Sm", 0.9407, 0.1694, 0.7898], ["O", 0.6213, 0.67, 0.8755], ["N", 0.7513, 0.0935, 0.7956], ["O", 0.8485, 0.8619, 0.2876], ["Sm", 0.2189, 0.608, 0.9378]]}, "structure_after_r2scan": {"lattice_angstrom": [[11.382, -0.121, 0.002], [-0.121, 11.76, -0.14], [0.002, -0.14, 11.51]], "sites_fractional": [["Sm", 0.6344, 0.3787, 0.6274], ["O", 0.8873, 0.648, 0.2792], ["N", 0.9127, 0.6756, 0.8577], ["Sm", 0.3367, 0.8936, 0.9124], ["Si", 0.4825, 0.9046, 0.651], ["Sm", 0.1836, 0.355, 0.7438], ["O", 0.4648, 0.3673, 0.2381], ["Si", 0.3494, 0.7399, 0.1383], ["Si", 0.5652, 0.7926, 0.3099], ["O", 0.3455, 0.6123, 0.5799], ["Si", 0.5591, 0.2941, 0.3088], ["N", 0.4085, 0.5772, 0.8085], ["Sm", 0.1058, 0.5895, 0.2373], ["Si", 0.6824, 0.0676, 0.6699], ["Si", 0.8083, 0.7463, 0.2184], ["Si", 0.6074, 0.3763, 0.9597], ["Sm", 0.968, 0.7895, 0.4297], ["Sm", 0.6448, 0.8037, 0.026], ["Si", 0.5009, 0.6071, 0.9224], ["O", 0.9016, 0.0061, 0.9074], ["O", 0.7188, 0.8701, 0.8472], ["O", 0.141, 0.8468, 0.5722], ["O", 0.1034, 0.0172, 0.1801], ["Sm", 0.8041, 0.4691, 0.2669], ["O", 0.0855, 0.5316, 0.7776], ["O", 0.2488, 0.9532, 0.3522], ["Si", 0.4074, 0.2904, 0.5126], ["O", 0.2026, 0.4071, 0.9406], ["O", 0.338, 0.0546, 0.1858], ["N", 0.7062, 0.9928, 0.0407], ["N", 0.8454, 0.7658, 0.0755], ["O", 0.5297, 0.1679, 0.2496], ["O", 0.6951, 0.3113, 0.2802], ["O", 0.9782, 0.9865, 0.4638], ["Sm", 0.1695, 0.06, 0.529], ["O", 0.0102, 0.2947, 0.6715], ["O", 0.0175, 0.0367, 0.6796], ["N", 0.7422, 0.346, 0.0215], ["O", 0.3298, 0.1288, 0.9321], ["Si", 0.8669, 0.4142, 0.9918], ["O", 0.1711, 0.9853, 0.8562], ["O", 0.2509, 0.1588, 0.7212], ["N", 0.5782, 0.5747, 0.614], ["Sm", 0.2773, 0.7711, 0.4436], ["Sm", 0.0168, 0.3666, 0.4938], ["O", 0.5946, 0.9257, 0.3254], ["N", 0.4379, 0.7282, 0.0094], ["Sm", 0.4839, 0.1825, 0.7976], ["O", 0.1213, 0.7568, 0.3231], ["Si", 0.6217, 0.6187, 0.4793], ["O", 0.3423, 0.1741, 0.4744], ["O", 0.8768, 0.1373, 0.1766], ["Si", 0.9228, 0.6657, 0.0061], ["O", 0.5622, 0.7365, 0.4434], ["O", 0.984, 0.4008, 0.2941], ["Sm", 0.9158, 0.9615, 0.113], ["N", 0.4237, 0.7646, 0.2654], ["O", 0.8845, 0.8555, 0.6278], ["O", 0.6019, 0.1702, 0.629], ["O", 0.3667, 0.4088, 0.4559], ["N", 0.6595, 0.7195, 0.22], ["O", 0.8571, 0.5539, 0.6794], ["Si", 0.1192, 0.3107, 0.9981], ["O", 0.1826, 0.275, 0.1186], ["O", 0.8912, 0.4331, 0.8539], ["O", 0.2379, 0.575, 0.3911], ["O", 0.0584, 0.6511, 0.0467], ["O", 0.9857, 0.3499, 0.039], ["Si", 0.4526, 0.6281, 0.6802], ["Sm", 0.6972, 0.1719, 0.1201], ["Si", 0.8593, 0.5582, 0.5378], ["Sm", 0.0393, 0.2124, 0.2425], ["N", 0.2847, 0.609, 0.1391], ["O", 0.9862, 0.5887, 0.491], ["Si", 0.2818, 0.5089, 0.5006], ["Sm", 0.4828, 0.554, 0.201], ["O", 0.4423, 0.9795, 0.7652], ["Si", 0.9171, 0.9856, 0.5883], ["O", 0.6216, 0.9433, 0.6299], ["Si", 0.948, 0.5497, 0.7936], ["O", 0.6202, 0.5274, 0.3721], ["O", 0.0899, 0.2045, 0.4271], ["O", 0.6111, 0.3602, 0.8164], ["Si", 0.2291, 0.9658, 0.2106], ["Sm", 0.7363, 0.7264, 0.7292], ["O", 0.4285, 0.3175, 0.65], ["Si", 0.7553, 0.9948, 0.9016], ["O", 0.4016, 0.9247, 0.5379], ["N", 0.1016, 0.2077, 0.895], ["O", 0.4802, 0.7701, 0.6878], ["O", 0.2173, 0.7682, 0.8416], ["O", 0.5317, 0.2558, 0.9918], ["O", 0.2636, 0.8562, 0.1194], ["O", 0.8107, 0.0758, 0.6039], ["Sm", 0.4438, 0.0293, 0.3647], ["O", 0.1827, 0.4408, 0.5712], ["O", 0.8642, 0.5394, 0.0574], ["O", 0.8111, 0.433, 0.4952], ["Sm", 0.0656, 0.8469, 0.7555], ["Sm", 0.3756, 0.2245, 0.1119], ["Si", 0.2089, 0.1181, 0.8511], ["N", 0.5356, 0.495, 0.0104], ["O", 0.7651, 0.6579, 0.508], ["O", 0.541, 0.2899, 0.4502], ["Sm", 0.9233, 0.1732, 0.7927], ["O", 0.6256, 0.6639, 0.8779], ["N", 0.7066, 0.0983, 0.8126], ["O", 0.8562, 0.8637, 0.2818], ["Sm", 0.2268, 0.6037, 0.9349]]}, "run_times": ["r²SCAN and HSE06 on the channel's crystal in our DFT code (4 atoms): 11 s on 16 vCPUs (Intel Xeon).", "melt, quench and vibrations of the glass with PET-MAD, 6 runs (109 atoms): 1,698 to 2,359 s each on 4 vCPUs (AMD EPYC).", "r²SCAN relaxation of the glass in our DFT code, 6 runs (109 atoms): 157 to 579 s each on 16 vCPUs (AMD EPYC, Intel Xeon).", "levels of the glass in our DFT code, once with HSE06 and twice with dielectric-dependent PBE0, 6 runs (109 atoms): 177 to 545 s each on 16 vCPUs (AMD EPYC, Intel Xeon).", "melt and quench of the insulator on the channel with PET-MAD, 10 runs (290 atoms): 582 to 1,493 s each on 16 vCPUs (AMD EPYC, Intel Xeon).", "r²SCAN relaxation of the stack in our DFT code, 10 runs (380 atoms): 425 to 920 s each on 16 vCPUs (AMD EPYC, Intel Xeon)."]}